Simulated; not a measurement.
{"material": "amorphous Al₆₉Hf₃₁ oxynitride with 6% N", "family": "amorphous high-κ oxides", "design": {"base": "Al", "second": "Hf", "second_percent": 31, "third": null, "third_percent": 0, "fourth": null, "fourth_percent": 0, "nitrogen": 6}, "nominal_atomic_percent": {"Al": 26.47, "Hf": 11.89, "N": 3.7, "O": 57.94}, "method": "One cell of this glass, which learned potentials quenched from the melt and DFT then relaxed. One cell's values scatter about the glass's. Springs kept the hot anions from pairing. So fast a quench leaves more disorder than a real glass has, and the composition may really crystallise or unmix. VASP then calculated the cells in r²SCAN+rVV10 at one k-point, without spin. A cell counts as relaxed if no force is over 0.15 eV/Å. A learned potential proposes how the ions follow a strain or a field, and directions in which it slides are pinned. That can leave one cell's modulus a fifth too high. The moduli are Voigt's averages, an upper bound. Neighbours are counted within 1.32 times the cation's usual distance to its three nearest anions, and their means are over the cations. The mean bond length averages each kind of bond's median. The formation energy is from the elements' crystals and molecules, whose runs had their own cutoff and k-meshes, with no correction. The electrons' responses are plain r²SCAN's. The spectrum is of independent electrons on a finer mesh, with the empty bands raised by HSE06's shift. Tauc's line is fitted where α is 30,000 to 200,000 per cm, and no gap is given where it ends well below the cells' lowest transitions. The index is at 633 nm, from ε∞ in a finite field, with that spectrum's dispersion.", "check_against_measurements": {"summary": "Against measurements on dense films and bulk glasses of oxides and oxynitrides, this method's mean error, and its root-mean-square error in a change, were: density 1% low and 5% (45 cases); Young's modulus 18% low and 21% (29 cases); index 1% high and 3% (34 cases); dielectric constant κ 3% low and 37% (76 cases); Tauc gap 13% low and 23% (31 cases, and 1 with no value). Over amorphous materials of all sorts, they were 1% high and 2% for 50 bond lengths, and 1% high and 13% for 53 coordination numbers. No formation energy or thermal conductivity was compared.", "properties": {"density": {"bar": "met", "least_change_taken_as_resolved": "12%"}, "Young's modulus": {"bar": "missed, with an error in a change of 21% (23% among films), against a bar of 11% and 64% for predicting no change", "least_change_taken_as_resolved": "26%"}, "refractive index": {"bar": "missed, with an error in a change of 4.1% among films, against a bar of 3.5% and 19% for predicting no change", "least_change_taken_as_resolved": "7%"}, "dielectric constant κ": {"bar": "missed, with an error in a change of 37% (45% among films), against a bar of 15% and 90% for predicting no change", "least_change_taken_as_resolved": "57%"}, "Tauc gap": {"bar": "missed, with an error in a change of 23%, against a bar of 9% and 39% for predicting no change", "least_change_taken_as_resolved": "26%"}, "mean bond length": {"bar": "missed, with an error in a change of 2.7% among films, against a bar of 2% and 22% for predicting no change", "least_change_taken_as_resolved": "4%"}, "mean coordination number": {"bar": "missed, with an error in a change of 13% (15% among films), against a bar of 10% and 69% for predicting no change", "least_change_taken_as_resolved": "17%"}}}, "atoms_in_the_cell": {"Al": 26, "Hf": 12, "N": 4, "O": 57}, "density_g_per_cm3": 5.61, "youngs_modulus_gpa": 156.048, "mean_coordination": 5.105, "mean_bond_length_angstrom": 1.926, "formation_energy_ev_per_atom": -3.262, "bulk_modulus_gpa": 114.432, "shear_modulus_gpa": 61.305, "failures": [], "structure_from_the_learned_potential": {"cubic_cell_side_angstrom": 10.431, "positions_angstrom": {"Al": [[6.766, 1.643, 9.086], [10.102, 1.389, 9.51], [5.588, 2.714, 4.727], [10.187, 4.488, 3.86], [7.927, 6.328, 2.257], [3.622, 8.441, 6.607], [5.172, 6.231, 2.818], [3.366, 7.933, 0.814], [0.76, 2.885, 1.092], [1.749, 0.571, 6.721], [8.546, 3.19, 1.326], [1.487, 1.58, 3.92], [5.025, 9.685, 9.062], [4.812, 0.857, 6.785], [10.354, 2.14, 6.14], [4.344, 10.094, 4.139], [10.338, 7.71, 2.457], [9.098, 7.46, 9.729], [9.817, 4.954, 8.335], [6.011, 8.823, 1.478], [1.59, 5.692, 0.533], [7.945, 2.907, 6.796], [7.237, 5.3, 5.254], [8.935, 0.007, 1.552], [10.363, 9.571, 4.515], [2.556, 0.479, 1.805]], "Hf": [[8.826, 10.103, 7.447], [3.73, 3.58, 2.334], [1.901, 6.518, 8.138], [1.366, 9.55, 9.446], [9.848, 6.855, 5.411], [2.391, 4.01, 5.598], [6.741, 7.018, 7.734], [6.175, 4.655, 0.055], [3.497, 1.915, 9.713], [6.08, 1.263, 1.606], [4.848, 4.197, 7.666], [2.595, 7.058, 4.091]], "N": [[0.815, 8.022, 4.232], [3.832, 1.731, 1.324], [0.695, 0.584, 5.227], [0.346, 0.3, 8.014]], "O": [[5.278, 0.98, 5.083], [1.334, 6.82, 1.848], [0.185, 6.065, 7.13], [6.146, 0.263, 7.792], [1.692, 2.403, 6.738], [7.88, 6.882, 6.072], [3.335, 10.405, 9.088], [2.079, 4.115, 1.198], [9.334, 8.944, 5.853], [5.379, 10.022, 2.673], [9.062, 7.386, 1.061], [1.087, 1.486, 2.178], [10.11, 10.378, 0.204], [0.405, 3.033, 4.672], [8.406, 1.066, 8.938], [3.934, 7.531, 2.424], [3.768, 5.326, 3.714], [2.317, 8.472, 7.924], [0.337, 7.843, 9.313], [5.099, 8.336, 7.713], [5.528, 0.788, 10.06], [9.013, 4.907, 5.124], [4.267, 2.158, 7.79], [1.495, 1.859, 10.01], [8.202, 1.586, 2.108], [0.701, 5.206, 9.502], [8.438, 5.942, 8.923], [5.599, 2.77, 2.987], [9.722, 2.845, 0.028], [10.023, 3.808, 2.252], [6.95, 2.731, 0.25], [6.456, 7.21, 1.811], [6.744, 3.119, 8.06], [4.386, 3.565, 5.718], [9.544, 3.444, 7.419], [5.691, 5.822, 8.98], [7.788, 4.828, 1.316], [4.892, 8.639, 0.104], [6.669, 5.762, 3.676], [4.555, 3.664, 9.723], [1.189, 5.413, 4.556], [7.307, 9.917, 1.066], [2.802, 0.206, 3.515], [2.899, 4.772, 7.557], [8.662, 1.38, 6.27], [3.366, 10.309, 6.45], [7.034, 3.423, 5.389], [2.808, 6.688, 10.091], [2.802, 6.855, 6.165], [5.948, 5.527, 6.537], [4.914, 5.051, 1.488], [2.304, 9.387, 0.909], [9.664, 9.46, 2.836], [4.118, 8.49, 4.85], [9.345, 6.469, 3.332], [8.066, 8.494, 8.597], [2.774, 2.833, 3.94]]}}, "structure_relaxed_by_dft": {"cubic_cell_side_angstrom": 10.41, "positions_angstrom": {"Al": [[6.752, 1.658, 9.061], [10.08, 1.391, 9.487], [5.564, 2.706, 4.706], [10.162, 4.479, 3.87], [7.925, 6.311, 2.249], [3.605, 8.42, 6.585], [5.171, 6.216, 2.79], [3.35, 7.921, 0.813], [0.758, 2.877, 1.096], [1.753, 0.545, 6.728], [8.527, 3.181, 1.333], [1.498, 1.577, 3.925], [5.004, 9.669, 9.044], [4.826, 0.842, 6.761], [10.344, 2.111, 6.153], [4.344, 10.068, 4.125], [10.328, 7.692, 2.469], [9.066, 7.448, 9.717], [9.794, 4.927, 8.343], [6.0, 8.797, 1.466], [1.591, 5.682, 0.539], [7.94, 2.93, 6.756], [7.211, 5.308, 5.24], [8.91, 0.003, 1.554], [10.334, 9.553, 4.514], [2.549, 0.481, 1.801]], "Hf": [[8.755, 10.095, 7.435], [3.729, 3.581, 2.331], [1.891, 6.507, 8.117], [1.342, 9.538, 9.43], [9.824, 6.84, 5.412], [2.363, 3.99, 5.606], [6.713, 7.015, 7.714], [6.183, 4.656, 0.036], [3.487, 1.921, 9.681], [6.059, 1.254, 1.59], [4.837, 4.192, 7.647], [2.599, 7.036, 4.075]], "N": [[0.812, 8.004, 4.231], [3.836, 1.722, 1.315], [0.705, 0.579, 5.226], [0.32, 0.307, 7.996]], "O": [[5.277, 0.971, 5.06], [1.357, 6.812, 1.859], [0.172, 6.032, 7.129], [6.18, 0.257, 7.755], [1.711, 2.38, 6.752], [7.852, 6.894, 6.048], [3.308, 10.386, 9.052], [2.08, 4.102, 1.19], [9.321, 8.927, 5.868], [5.373, 9.99, 2.664], [9.056, 7.361, 1.071], [1.089, 1.49, 2.186], [10.084, 10.358, 0.211], [0.42, 3.037, 4.699], [8.389, 1.071, 8.933], [3.947, 7.525, 2.412], [3.776, 5.315, 3.695], [2.274, 8.468, 7.876], [0.319, 7.827, 9.288], [5.074, 8.333, 7.696], [5.502, 0.797, 10.011], [8.981, 4.887, 5.144], [4.301, 2.142, 7.77], [1.487, 1.842, 10.006], [8.187, 1.582, 2.109], [0.698, 5.2, 9.497], [8.404, 5.921, 8.917], [5.592, 2.765, 2.97], [9.702, 2.849, 0.028], [10.01, 3.79, 2.264], [6.935, 2.724, 0.243], [6.454, 7.174, 1.746], [6.749, 3.138, 8.036], [4.37, 3.555, 5.702], [9.541, 3.423, 7.417], [5.663, 5.822, 8.947], [7.781, 4.808, 1.321], [4.869, 8.634, 0.101], [6.67, 5.784, 3.657], [4.567, 3.656, 9.697], [1.188, 5.406, 4.55], [7.285, 9.901, 1.048], [2.805, 0.208, 3.511], [2.887, 4.755, 7.548], [8.636, 1.386, 6.242], [3.375, 10.283, 6.427], [7.003, 3.428, 5.363], [2.795, 6.686, 10.064], [2.795, 6.834, 6.155], [5.936, 5.525, 6.516], [4.912, 5.033, 1.474], [2.288, 9.372, 0.909], [9.625, 9.428, 2.839], [4.118, 8.463, 4.837], [9.343, 6.425, 3.335], [8.026, 8.476, 8.6], [2.777, 2.832, 3.936]]}}, "run_times": ["melt and quench on the learned potential PET-MAD-S 1.6 (with VASP's single points, to correct its pressure), 6 runs (99 to 104 atoms): 2,856 to 2,964 s each on 4 vCPUs (Intel Xeon).", "r²SCAN+rVV10 relaxation in VASP, 6 runs (99 to 104 atoms): 197 to 481 s each on 16 vCPUs (AMD EPYC, Intel Xeon).", "r²SCAN response to a field in VASP, 4 runs (99 to 104 atoms): 783 to 1,427 s each on 16 vCPUs (AMD EPYC, Intel Xeon).", "r²SCAN+rVV10 force constants in VASP, 4 runs (99 to 104 atoms): 563 to 988 s each on 16 vCPUs (AMD EPYC).", "r²SCAN+rVV10 elastic constants in VASP, 6 runs (99 to 104 atoms): 597 to 1,381 s each on 16 vCPUs (AMD EPYC, Intel Xeon).", "HSE06 levels in VASP, 4 runs (99 to 104 atoms): 125 to 254 s each on 16 vCPUs (AMD EPYC, Intel Xeon).", "r²SCAN optical spectrum in VASP, 4 runs (99 to 104 atoms): 522 to 630 s each on 16 vCPUs (AMD EPYC, Intel Xeon)."]}